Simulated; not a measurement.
{"formula": "Nd(HCO2)3", "space_group": "R3m", "property": "orbital make-up of the electronic states", "method": {"name": "r²SCAN, with Löwdin's projections of the states", "program": "our DFT code", "known_error": "In our tests on 61 crystals, our DFT code and VASP agreed within 0.05 eV on a centre and 1 point on a share nine times in ten, but another choice of orbitals often changes a share by 10 to 60% of itself, and typically moves a centre by 0.1 eV, or by 0.3 for an early metal's d and 0.7 for a metal's p."}, "notes": ["Our DFT code projects the states on free atoms' orbitals, made orthogonal by Löwdin's method, and our own script averages over energy, so counts and shares are approximate.", "A shell's centre is the mean energy of the middle 80% of its filled states, over all its element's atoms, and its marks are the means around their 10% and 90% points. Its count includes its share of the bonds, so a formally empty shell has one too.", "What a shell has below the lowest energy that is counted, as in the 2s bands of N, O and F, is left out, so its count can be short.", "Energies are from the valence-band top, and states are counted down to −12 eV. A shell may have gaps between its marks, so its centre is a mean and needn't be a level. Weight in a distant band can pull a mark far out, and the centre too.", "The shares of the highest filled and the lowest empty state are means over any states that are degenerate with them. Those within 0.3 eV can differ, since a flatter band nearby can outweigh that state.", "The rest of the states lies in shells that aren't named, such as most elements' outer s, or in no orbital, as between the atoms. Most metals' empty p shells aren't projected on, so their neighbours' counts and shares take in part of that weight.", "The d shell of Nd is wide enough to take in part of the neighbours' states, so its weight in the filled states can be too high.", "The remaining notes are on the crystal's structure and ground state.", "Nd is calculated as trivalent, with its 4f electrons held in the core, so their moment and levels are left out. Its PAW file is pslibrary's, regenerated with an added f projector that was set by agreement with VASP.", "The gap in r²SCAN is usually too narrow, but the 4f levels that are left out, above all Pr's and Tb's, can really lie inside a wide gap, and make the real one narrower still."], "structure": {"cell": {"a": 10.588, "c": 4.082}, "sites": [["Nd", "3a", 0, 0, 0], ["H", "9b", 0.1613, 0.8387, 0.4634], ["C", "9b", 0.1802, 0.8198, 0.2082], ["O", "9b", 0.1339, 0.8661, 0.983], ["O", "9b", 0.2485, 0.7515, 0.1628]], "relaxed_in": "r²SCAN", "starting_structure": "a measured one from the Crystallography Open Database"}, "values": {"filled_shells": {"Nd 5d": {"electrons_per_atom": 1.1, "centre_eV": -3.68, "lower_mark_eV": -7.5, "upper_mark_eV": -0.9}, "H 1s": {"electrons_per_atom": 0.8, "centre_eV": -5.43, "lower_mark_eV": -9.0, "upper_mark_eV": -0.4}, "C 2p": {"electrons_per_atom": 1.9, "centre_eV": -5.73, "lower_mark_eV": -8.8, "upper_mark_eV": -3.6}, "O 2p": {"electrons_per_atom": 4.7, "centre_eV": -3.0, "lower_mark_eV": -6.9, "upper_mark_eV": -0.6}}, "shares_within_0.3_eV_of_the_valence_band_top_percent": {"O 2p": 79, "H 1s": 10, "C 2p": 4, "Nd 5d": 2, "the rest": 5}, "shares_within_0.3_eV_of_the_conduction_band_bottom_percent": {"C 2p": 51, "O 2p": 29, "Nd 5d": 13, "the rest": 7}, "shares_of_the_highest_filled_state_percent": {"O 2p": 79, "H 1s": 9, "C 2p": 4, "Nd 5d": 3, "the rest": 5}, "shares_of_the_lowest_empty_state_percent": {"C 2p": 50, "O 2p": 27, "Nd 5d": 15, "the rest": 7}}, "ground_state": {"method": "r²SCAN", "program": "our DFT code", "energy_above_hull_meV_per_atom": 122, "magnetic_order_without_4f_moments": "none"}, "run_times": {"this_property": ["Our DFT code, r²SCAN single point with density of states (13 atoms, 7×7×7 k-mesh, 15×15×15 k-mesh for the density of states): 25 s on 16 vCPUs (AMD EPYC)."]}}